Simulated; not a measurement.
{"formula": "AgTi2S4", "space_group": "C2/m", "property": "magnetic moments under pressure", "method": {"name": "r²SCAN, from cells of slightly less and more volume with the shape and atoms relaxed, at 0 K", "program": "dft", "known_error": "In our tests of r²SCAN on three strongly magnetic metals, the net moment's fall with pressure was within 12% of the measured one in two of them, but three times too small in YFe₂, and in 29 crystals whose d ln m/d ln V was 1 or more, another meta-GGA found no magnetic order in half, and typically differed by a factor of two in the rest."}, "caution": "Some of these results are doubtful; see the notes after them.", "structure": {"cell": {"a": 14.133, "b": 3.461, "c": 5.975, "beta": 113.88}, "sites": [["Ag", "2a", 0, 0, 0], ["Ti", "4i", 0.2515, 0, 0.2448], ["S", "4i", 0.1385, 0, 0.8068], ["S", "4i", 0.3585, 0, 0.6853]], "relaxed_in": "r²SCAN", "starting_structure": "a calculated one from the Alexandria database"}, "values": {"log_moment_slope_with_log_volume": null, "hydrostatic_bulk_modulus_GPa": 56.3}, "ground_state": {"method": "r²SCAN", "program": "dft", "energy_above_hull_meV_per_atom": 19, "magnetic_order": "ferromagnetic", "kind_of_order_is_decided_in_this_method": false}, "notes_on_the_results": {"notes": ["With 2% less and more volume (steps of 0.02 in ln V), and the shape and atoms relaxed, in the same magnetic order, the pressure changes by +1.20 and −1.05 GPa, which is a bulk modulus of 56.3 GPa. Each 1% of volume changes a by 0.32%, b by 0.27% and c by 0.27%, and the angles too.", "The integral of the spin density's size, which is 0.09 μB per atom, changes by −56.13% when squeezed and by +30.02% when stretched. Those make no single slope, as where the spin state changes. The squeezed side alone gives a d ln m/d ln V of 28.06 and the stretched side 15.01, and neither counts as a result.", "The remaining notes are on the crystal's structure and ground state.", "The magnetic order is undecided, since the lowest states are too close to rank with confidence. DFT often gives a metal weak moments that the real one lacks, so this one's may not be real."]}, "run_times": {"this_property": ["r²SCAN relaxation in a fixed cell, 11 runs (7 atoms, 784 k-points, spin-polarised): from 17 s (3 steps) to 44 s (4 steps) on 16 vCPUs (AMD EPYC), summing to 6.3 min."]}}